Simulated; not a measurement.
{"formula": "La4AgSn8", "space_group": "Pmm2", "property": "electric field gradients and quadrupole couplings", "method": {"name": "r²SCAN", "program": "dft", "known_error": "In our tests on 74 crystals, 83 quadrupole couplings of various elements lay typically 10% from the measured ones, and within 25% four times in five, though small ones can be far off."}, "notes": ["The gradients are for atoms at rest. Vzz is the tensor's principal value of largest size. A coupling is the size of eQVzz/h, for the isotope's tabulated quadrupole moment Q (Stone, IAEA, INDC(NDS)-0833, 2021). A site's number counts its element's sites in the structure's order.", "Spin–orbit coupling is left out, which can move the gradients at and beside Sn. In our tests it moved some heavy elements' by next to nothing, and Bi's in Bi₂Se₃ by over half."], "caution": "Some of these results are doubtful; see the notes after them.", "structure": {"cell": {"a": 4.458, "b": 4.558, "c": 18.633}, "sites": [["La", "1a", 0, 0, 0], ["La", "1b", 0, 0.5, 0.485], ["La", "1c", 0.5, 0, 0.2046], ["La", "1d", 0.5, 0.5, 0.6964], ["Ag", "1a", 0, 0, 0.7711], ["Sn", "1a", 0, 0, 0.3485], ["Sn", "1a", 0, 0, 0.6278], ["Sn", "1b", 0, 0.5, 0.1555], ["Sn", "1b", 0, 0.5, 0.8614], ["Sn", "1c", 0.5, 0, 0.5301], ["Sn", "1c", 0.5, 0, 0.8614], ["Sn", "1d", 0.5, 0.5, 0.0547], ["Sn", "1d", 0.5, 0.5, 0.3411]], "relaxed_in": "r²SCAN", "starting_structure": "a calculated one from the Alexandria database"}, "values": {"sites": {"La1": {"Vzz_1e21_V_per_m2": -4.12, "asymmetry": 0.62, "Vzz_axis": "along a", "isotope": "139La", "quadrupole_coupling_size_MHz": 20.5, "highest_NQR_line_MHz": 4.21}, "La2": {"Vzz_1e21_V_per_m2": -2.57, "asymmetry": 0.26, "Vzz_axis": "along a", "isotope": "139La", "quadrupole_coupling_size_MHz": 12.8, "highest_NQR_line_MHz": 2.73}, "La3": {"Vzz_1e21_V_per_m2": -2.32, "asymmetry": 0.29, "Vzz_axis": "along a", "isotope": "139La", "quadrupole_coupling_size_MHz": 11.5, "highest_NQR_line_MHz": 2.45}, "La4": {"Vzz_1e21_V_per_m2": -3.36, "asymmetry": 0.99, "isotope": "139La", "quadrupole_coupling_size_MHz": 16.8, "highest_NQR_line_MHz": 3.21}, "Ag": {"Vzz_1e21_V_per_m2": 0.85, "asymmetry": 0.08}, "Sn1": {"Vzz_1e21_V_per_m2": -23.4, "asymmetry": 0.08}, "Sn2": {"Vzz_1e21_V_per_m2": -9.74, "asymmetry": 0.11}, "Sn3": {"Vzz_1e21_V_per_m2": -16.4, "asymmetry": 0.66}, "Sn4": {"Vzz_1e21_V_per_m2": -20.8, "asymmetry": 0.38}, "Sn5": {"Vzz_1e21_V_per_m2": -19.8, "asymmetry": 0.47}, "Sn6": {"Vzz_1e21_V_per_m2": -20.9, "asymmetry": 0.66}, "Sn7": {"Vzz_1e21_V_per_m2": -14.3, "asymmetry": 0.55}, "Sn8": {"Vzz_1e21_V_per_m2": -24.2, "asymmetry": 0.07}}}, "ground_state": {"method": "r²SCAN", "program": "dft", "energy_above_hull_meV_per_atom": 24, "magnetic_order": "none"}, "notes_on_the_results": {"notes": ["At Ag, Sn1, Sn2, Sn3, Sn4, Sn5, Sn6, Sn7 and Sn8, a coarser mesh of k-points may change the gradient by up to a quarter, or by 0.04 × 10²¹ V/m² where it is small.", "Where the asymmetry is near 1, Vzz's sign and axis say little."]}, "run_times": {"this_property": ["r²SCAN single point with electric field gradients, 2 runs (13 atoms): 22 s (252 k-points) and 31 s (504 k-points) on 16 vCPUs (AMD EPYC)."]}}